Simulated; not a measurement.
{"material": "Immm Nb₃B₄(001) on Cmcm CaAg(010)", "family": "joints between two conductors", "design": {"substrate": "CaAg", "film": "Nb3B4", "fit": 1}, "method": "One abrupt interface between two stoichiometric slabs in vacuum, at 0 K, with the film strained to the substrate. Indices are on the axes of each space group's standard setting. Each crystal was relaxed beforehand in r²SCAN+rVV10 in VASP. The learned potential PET-MAD ranked its faces and endings, and with D3 chose the arrangement, and but for magnetic metals and some other magnets set the film's thinning and inner displacements and each slab's far face, which DFT holds as they are. r²SCAN+rVV10 in our DFT code (PAW, 480 eV, dipole correction) relaxed up to 6 Å on each side of the interface, and the same atoms of each slab alone, for up to three pairs of endings. The values are those of the pair with the highest work of separation less the cost of its two cuts, which is the potential's less what the bare slabs gain in DFT.", "check_against_measurements": {"summary": "The works were compared with published values for 30 pairs. The 6 pairs of solid elements, whose values rest on estimated surface energies, were 0.27 J/m² off (root mean square), but the 24 of a metal on a carbide, nitride or boride, mostly measured as liquid drops and then raised by 28% (the median by which the solid metals' calculated surface energies exceed their liquids' measured surface tensions), were 1.3 J/m² too high on average, and their differences hardly beat predicting none (1.15 against 1.26 J/m²). The work functions of 41 faces, nearly all of elements, were 0.31 eV off, and 0.11 eV too low on average. Works between other compounds, and the distance, are unchecked. About a fifth of the library was added after this comparison: most of its magnets, ordered alloys and semimetals, every crystal of over 24 atoms, and those with Pr, Nd or a noble gas.", "properties": {"work of separation": {"bar": "missed, with an error in a change of 1.18 J/m², against a bar of 0.45 and 1.44 for predicting no change", "least_change_taken_as_resolved": "1.45 J/m²"}, "contact potential": {"bar": "missed, with an error in a change of 0.41 eV, against a bar of 0.30 and 0.82 for predicting no change", "least_change_taken_as_resolved": "0.45 eV"}}}, "warnings": ["Nothing tests how far the two crystals would react in time, or whether this interface could be grown. Other faces, endings or oxygen contents can give very different values."], "substrate": {"formula": "CaAg", "space_group": "Cmcm", "lattice_lengths_A": [3.979, 11.276, 4.695], "face": "(010)", "cells_in_the_ending": 1, "outer_planes_before_relaxing": "Ca, Ag at 0.8 Å, Ag at 2.4 Å", "on_the_relaxed_bare_face": "each element's outermost atom lies at a depth of 0.0 Å for Ca and 0.8 Å for Ag", "bare_work_function_eV": 2.77}, "film": {"formula": "Nb3B4", "space_group": "Immm", "lattice_lengths_A": [3.141, 3.298, 14.069], "face": "(001)", "cells_in_the_ending": 1, "outer_planes_before_relaxing": "Nb, B at 0.7 Å, B at 1.7 Å, Nb at 2.6 Å", "on_the_relaxed_bare_face": "each element's outermost atom lies at a depth of 0.0 Å for Nb and 0.7 Å for B", "note": "The lattice lengths are the unstrained crystal's, and the bare levels the strained film's.", "bare_work_function_eV": 4.13}, "fit": "9 cells of Nb₃B₄(001) on 5 of CaAg(010), with [110] along [001], in 93.4 Å² and 186 atoms; the film is strained by +4.6% and −4.2% in the plane and −0.1% along its normal", "values": {"work_of_separation_J_per_m2": 2.04, "shortest_distance_across_A": 2.84, "contact_potential_eV": 1.36}, "standard_errors": {}, "definitions": {"work_of_separation_J_per_m2": "The energy to part the interface into two relaxed slabs, with the film still strained.", "shortest_distance_across_A": "The shortest distance between an atom of the substrate and one of the film.", "contact_potential_eV": "The film's work function less the substrate's, on the bare faces that join."}, "search": ["the learned potential PET-MAD, with D3's dispersion, relaxed 32 placings, and has a work of separation of 2.25 J/m² for this one", "CaAg ends, before relaxing and in one cell of its face, in Ca, Ag at 0.8 Å, Ag at 2.4 Å", "Nb₃B₄ ends, before relaxing and in one cell of its face, in Nb, B at 0.7 Å, B at 1.7 Å, Nb at 2.6 Å"], "other_endings": [], "bonding": "shortest distance across 2.84 Å (B–Ag, the film's atom first); contacts within 1.17 times their covalent radii and 0.7 Å of both atoms' shortest: Nb–Ag 18.2 per nm² at 2.91–3.43 Å, B–Ca 1.1 per nm² at 3.02 Å, Nb–Ca 17.1 per nm² at 3.07–3.45 Å", "structure": {"cell_A": [[0.0, 4.695, 0.0], [-19.897, 0.0, 0.0], [0.0, 0.0, 43.2]], "symbols": "Ca Ag Ag Ca Ca Ag Ag Ca Ca Ag Ag Ca Ca Ag Ag Ca Ca Ag Ag Ca Ca Ag Ag Ca Ca Ag Ag Ca Ca Ag Ag Ca Ca Ag Ag Ca Ca Ag Ag Ca Ca Ag Ag Ca Ca Ag Ag Ca Ca Ag Ag Ca Ca Ag Ag Ca Ca Ag Ag Ca Nb B B Nb B B Nb Nb B B Nb B B Nb Nb B B Nb B B Nb Nb B B Nb B B Nb Nb B B Nb B B Nb Nb B B Nb B B Nb Nb B B Nb B B Nb Nb B B Nb B B Nb Nb B B Nb B B Nb Nb B B Nb B B Nb Nb B B Nb B B Nb Nb B B Nb B B Nb Nb B B Nb B B Nb Nb B B Nb B B Nb Nb B B Nb B B Nb Nb B B Nb B B Nb Nb B B Nb B B Nb Nb B B Nb B B Nb", "substrate_atoms": 60, "positions_from_the_learned_potential_A": [[-11.94, 1.18, 7.29], [-13.93, 3.52, 8.06], [-13.93, 1.17, 9.68], [-11.94, 3.52, 10.44], [-13.93, 1.17, 12.85], [-11.94, 3.52, 13.63], [-15.92, 1.17, 15.28], [-13.93, 3.52, 16.05], [-11.94, 1.11, 18.57], [-14.0, 3.52, 19.11], [-14.27, 0.83, 21.63], [-16.12, 3.23, 21.26], [-7.96, 1.18, 7.29], [-9.95, 3.52, 8.06], [-9.95, 1.17, 9.68], [-7.96, 3.52, 10.44], [-9.95, 1.17, 12.85], [-7.96, 3.52, 13.63], [-11.94, 1.17, 15.28], [-9.95, 3.52, 16.05], [-7.95, 1.19, 18.59], [-10.01, 3.5, 19.28], [-10.08, 1.03, 21.7], [-12.19, 3.24, 21.45], [-3.98, 1.18, 7.29], [-5.97, 3.52, 8.06], [-5.97, 1.17, 9.68], [-3.98, 3.52, 10.44], [-5.97, 1.17, 12.85], [-3.98, 3.52, 13.63], [-7.96, 1.17, 15.28], [-5.97, 3.52, 16.05], [-3.96, 1.25, 18.55], [-5.88, 3.55, 19.25], [-5.76, 1.4, 21.7], [-7.92, 3.56, 21.46], [-19.9, 1.18, 7.29], [-1.99, 3.52, 8.06], [-1.99, 1.17, 9.68], [-0.0, 3.52, 10.44], [-1.99, 1.17, 12.85], [-0.0, 3.52, 13.63], [-3.98, 1.17, 15.28], [-1.99, 3.52, 16.05], [-0.0, 1.22, 18.41], [-1.94, 3.52, 19.08], [-1.68, 1.48, 21.51], [-3.7, 3.85, 21.43], [-15.92, 1.18, 7.29], [-17.91, 3.52, 8.06], [-17.91, 1.17, 9.68], [-15.92, 3.52, 10.44], [-17.91, 1.17, 12.85], [-15.92, 3.52, 13.63], [-19.9, 1.17, 15.28], [-17.91, 3.52, 16.05], [-15.91, 1.12, 18.43], [-17.9, 3.52, 18.96], [-17.92, 1.15, 21.08], [-19.75, 3.74, 21.19], [-18.97, 4.63, 35.91], [-18.97, 2.28, 35.21], [-17.86, 1.23, 34.28], [-0.18, 0.97, 33.38], [-0.18, 3.32, 32.47], [-1.28, 4.37, 31.53], [-1.28, 2.02, 30.81], [-18.97, 2.28, 28.95], [-18.96, 4.63, 28.23], [-0.17, 0.97, 27.29], [-0.17, 3.31, 26.37], [-0.18, 0.96, 25.48], [-1.29, 1.99, 24.59], [-1.31, 4.34, 23.86], [-1.28, 2.02, 35.91], [-1.28, 4.36, 35.21], [-0.18, 3.32, 34.28], [-2.39, 3.06, 33.38], [-2.39, 0.71, 32.47], [-3.49, 1.76, 31.53], [-3.49, 4.11, 30.81], [-1.28, 4.37, 28.95], [-1.28, 2.01, 28.23], [-2.39, 3.05, 27.29], [-2.39, 0.69, 26.38], [-2.4, 3.03, 25.48], [-3.51, 4.06, 24.53], [-3.51, 1.7, 23.82], [-5.7, 1.5, 35.91], [-5.7, 3.84, 35.21], [-4.6, 2.8, 34.28], [-6.81, 2.54, 33.38], [-6.81, 0.19, 32.47], [-7.91, 1.24, 31.53], [-7.91, 3.58, 30.81], [-5.7, 3.84, 28.95], [-5.7, 1.49, 28.23], [-6.81, 2.54, 27.29], [-6.81, 0.18, 26.38], [-6.82, 2.53, 25.48], [-7.92, 3.58, 24.53], [-7.91, 1.23, 23.82], [-3.49, 4.1, 35.91], [-3.49, 1.76, 35.21], [-2.39, 0.71, 34.28], [-4.6, 0.45, 33.38], [-4.6, 2.8, 32.47], [-5.7, 3.84, 31.53], [-5.7, 1.5, 30.81], [-3.49, 1.76, 28.95], [-3.49, 4.1, 28.24], [-4.6, 0.44, 27.29], [-4.6, 2.78, 26.38], [-4.6, 0.43, 25.48], [-5.71, 1.48, 24.6], [-5.72, 3.82, 23.84], [-10.13, 0.97, 35.91], [-10.13, 3.32, 35.21], [-9.02, 2.28, 34.28], [-11.23, 2.02, 33.38], [-11.23, 4.37, 32.47], [-12.34, 0.71, 31.53], [-12.34, 3.06, 30.81], [-10.12, 3.32, 28.95], [-10.12, 0.98, 28.23], [-11.23, 2.03, 27.29], [-11.23, 4.38, 26.38], [-11.23, 2.04, 25.48], [-12.32, 3.09, 24.53], [-12.32, 0.75, 23.82], [-7.92, 3.58, 35.91], [-7.92, 1.23, 35.21], [-6.81, 0.19, 34.28], [-9.02, 4.63, 33.38], [-9.02, 2.28, 32.47], [-10.12, 3.32, 31.53], [-10.12, 0.97, 30.81], [-7.91, 1.24, 28.95], [-7.91, 3.58, 28.24], [-9.02, 4.63, 27.29], [-9.02, 2.29, 26.38], [-9.01, 4.63, 25.48], [-10.12, 0.99, 24.6], [-10.11, 3.34, 23.84], [-14.55, 0.45, 35.91], [-14.55, 2.8, 35.21], [-13.44, 1.76, 34.28], [-15.65, 1.49, 33.38], [-15.65, 3.84, 32.47], [-16.76, 0.19, 31.53], [-16.76, 2.54, 30.81], [-14.55, 2.8, 28.95], [-14.55, 0.46, 28.23], [-15.65, 1.51, 27.28], [-15.65, 3.86, 26.37], [-15.65, 1.52, 25.48], [-16.74, 2.58, 24.53], [-16.76, 0.28, 23.78], [-12.34, 3.06, 35.91], [-12.34, 0.71, 35.21], [-11.23, 4.36, 34.28], [-13.44, 4.1, 33.38], [-13.44, 1.76, 32.47], [-14.55, 2.8, 31.53], [-14.55, 0.45, 30.81], [-12.33, 0.71, 28.95], [-12.33, 3.07, 28.24], [-13.44, 4.12, 27.29], [-13.43, 1.78, 26.38], [-13.42, 4.14, 25.48], [-14.54, 0.48, 24.59], [-14.52, 2.84, 23.86], [-16.76, 2.54, 35.91], [-16.76, 0.19, 35.21], [-15.65, 3.84, 34.28], [-17.86, 3.58, 33.38], [-17.86, 1.24, 32.47], [-18.97, 2.28, 31.53], [-18.97, 4.63, 30.81], [-16.76, 0.19, 28.95], [-16.76, 2.54, 28.23], [-17.86, 3.59, 27.27], [-17.86, 1.24, 26.36], [-17.86, 3.59, 25.44], [-18.98, 4.6, 24.54], [-18.96, 2.2, 23.79]], "relaxed_positions_A": [[-11.94, 1.18, 7.29], [-13.93, 3.52, 8.06], [-13.93, 1.17, 9.68], [-11.94, 3.52, 10.44], [-13.93, 1.17, 12.85], [-11.94, 3.52, 13.63], [-15.92, 1.17, 15.28], [-13.93, 3.52, 16.05], [-11.93, 1.1, 18.6], [-14.01, 3.5, 19.12], [-14.34, 0.76, 21.73], [-16.15, 3.2, 21.27], [-7.96, 1.18, 7.29], [-9.95, 3.52, 8.06], [-9.95, 1.17, 9.68], [-7.96, 3.52, 10.44], [-9.95, 1.17, 12.85], [-7.96, 3.52, 13.63], [-11.94, 1.17, 15.28], [-9.95, 3.52, 16.05], [-7.96, 1.19, 18.65], [-10.02, 3.5, 19.33], [-10.09, 1.01, 21.74], [-12.23, 3.2, 21.46], [-3.98, 1.18, 7.29], [-5.97, 3.52, 8.06], [-5.97, 1.17, 9.68], [-3.98, 3.52, 10.44], [-5.97, 1.17, 12.85], [-3.98, 3.52, 13.63], [-7.96, 1.17, 15.28], [-5.97, 3.52, 16.05], [-3.98, 1.26, 18.58], [-5.87, 3.56, 19.3], [-5.75, 1.43, 21.75], [-7.92, 3.57, 21.48], [-19.9, 1.18, 7.29], [-1.99, 3.52, 8.06], [-1.99, 1.17, 9.68], [-0.0, 3.52, 10.44], [-1.99, 1.17, 12.85], [0.0, 3.52, 13.63], [-3.98, 1.17, 15.28], [-1.99, 3.52, 16.05], [-0.01, 1.23, 18.42], [-1.94, 3.53, 19.07], [-1.63, 1.54, 21.57], [-3.66, 3.9, 21.45], [-15.92, 1.18, 7.29], [-17.91, 3.52, 8.06], [-17.91, 1.17, 9.68], [-15.92, 3.52, 10.44], [-17.91, 1.17, 12.85], [-15.92, 3.52, 13.63], [-19.9, 1.17, 15.28], [-17.91, 3.52, 16.05], [-15.9, 1.11, 18.46], [-17.89, 3.52, 18.95], [-17.94, 1.14, 21.09], [-19.74, 3.76, 21.17], [-18.97, 4.63, 35.94], [-18.97, 2.28, 35.24], [-17.87, 1.23, 34.31], [-0.18, 0.97, 33.41], [-0.18, 3.32, 32.5], [-1.28, 4.37, 31.56], [-1.28, 2.02, 30.84], [-18.97, 2.28, 28.98], [-18.96, 4.63, 28.25], [-0.17, 0.97, 27.3], [-0.17, 3.31, 26.4], [-0.18, 0.95, 25.46], [-1.29, 1.99, 24.61], [-1.29, 4.33, 23.86], [-1.28, 2.02, 35.94], [-1.28, 4.36, 35.24], [-0.18, 3.32, 34.31], [-2.39, 3.06, 33.41], [-2.39, 0.71, 32.5], [-3.49, 1.76, 31.56], [-3.49, 4.11, 30.84], [-1.28, 4.37, 28.98], [-1.28, 2.01, 28.25], [-2.39, 3.05, 27.3], [-2.39, 0.68, 26.39], [-2.4, 3.03, 25.46], [-3.5, 4.06, 24.52], [-3.49, 1.7, 23.82], [-5.7, 1.5, 35.94], [-5.71, 3.84, 35.24], [-4.6, 2.8, 34.31], [-6.81, 2.54, 33.41], [-6.81, 0.19, 32.5], [-7.91, 1.24, 31.56], [-7.91, 3.58, 30.84], [-5.7, 3.85, 28.98], [-5.7, 1.49, 28.25], [-6.81, 2.54, 27.3], [-6.81, 0.18, 26.39], [-6.82, 2.53, 25.45], [-7.91, 3.58, 24.5], [-7.92, 1.23, 23.82], [-3.49, 4.11, 35.94], [-3.49, 1.76, 35.24], [-2.39, 0.71, 34.31], [-4.6, 0.45, 33.41], [-4.6, 2.8, 32.5], [-5.7, 3.84, 31.56], [-5.7, 1.5, 30.84], [-3.49, 1.76, 28.98], [-3.49, 4.1, 28.26], [-4.6, 0.44, 27.3], [-4.6, 2.79, 26.39], [-4.6, 0.43, 25.46], [-5.71, 1.48, 24.59], [-5.71, 3.82, 23.83], [-10.13, 0.98, 35.94], [-10.13, 3.32, 35.24], [-9.02, 2.28, 34.31], [-11.23, 2.02, 33.41], [-11.23, 4.37, 32.5], [-12.34, 0.71, 31.56], [-12.34, 3.06, 30.84], [-10.12, 3.32, 28.98], [-10.12, 0.98, 28.25], [-11.23, 2.03, 27.3], [-11.23, 4.38, 26.4], [-11.23, 2.04, 25.46], [-12.32, 3.1, 24.52], [-12.32, 0.76, 23.82], [-7.92, 3.58, 35.94], [-7.92, 1.23, 35.24], [-6.81, 0.19, 34.31], [-9.02, 4.63, 33.41], [-9.02, 2.28, 32.5], [-10.13, 3.32, 31.56], [-10.12, 0.98, 30.84], [-7.91, 1.24, 28.98], [-7.91, 3.58, 28.25], [-9.02, 4.63, 27.3], [-9.01, 2.29, 26.39], [-9.01, 4.63, 25.45], [-10.12, 0.99, 24.6], [-10.12, 3.34, 23.83], [-14.55, 0.45, 35.94], [-14.55, 2.8, 35.24], [-13.44, 1.76, 34.31], [-15.65, 1.5, 33.41], [-15.65, 3.85, 32.5], [-16.76, 0.19, 31.56], [-16.76, 2.54, 30.84], [-14.55, 2.8, 28.98], [-14.55, 0.46, 28.25], [-15.65, 1.51, 27.3], [-15.66, 3.86, 26.39], [-15.65, 1.53, 25.46], [-16.75, 2.58, 24.52], [-16.74, 0.28, 23.79], [-12.34, 3.06, 35.94], [-12.34, 0.71, 35.24], [-11.23, 4.36, 34.31], [-13.44, 4.1, 33.41], [-13.44, 1.76, 32.5], [-14.55, 2.8, 31.56], [-14.55, 0.45, 30.84], [-12.33, 0.72, 28.98], [-12.33, 3.07, 28.26], [-13.44, 4.12, 27.3], [-13.43, 1.79, 26.39], [-13.42, 4.14, 25.46], [-14.54, 0.49, 24.6], [-14.53, 2.86, 23.86], [-16.76, 2.54, 35.94], [-16.76, 0.19, 35.24], [-15.65, 3.84, 34.31], [-17.86, 3.58, 33.41], [-17.87, 1.24, 32.5], [-18.97, 2.28, 31.56], [-18.97, 4.63, 30.84], [-16.76, 0.19, 28.98], [-16.76, 2.54, 28.25], [-17.86, 3.59, 27.29], [-17.86, 1.24, 26.37], [-17.86, 3.59, 25.42], [-18.97, 4.6, 24.54], [-19.0, 2.21, 23.79]], "largest_force_eV_per_A": 0.045}, "run_times": ["structure search with the learned potential PET-MAD and D3 (186 atoms): 262 s on 16 vCPUs (AMD EPYC).", "r²SCAN+rVV10 relaxation of a slab in our DFT code, 2 runs (126 to 186 atoms): 241 to 879 s each on 16 vCPUs (AMD EPYC, Intel Xeon).", "r²SCAN+rVV10 single point of a slab in our DFT code (186 atoms): 216 s on 60 vCPUs (AMD EPYC).", "r²SCAN+rVV10 relaxation of a slab in our DFT code (60 atoms): 136 s on 16 vCPUs (AMD EPYC).", "r²SCAN+rVV10 single point of a slab in our DFT code (60 atoms): 489 s on 16 vCPUs (Intel Xeon).", "r²SCAN+rVV10 single point of a slab in our DFT code (126 atoms): 386 s on 16 vCPUs (Intel Xeon)."]}